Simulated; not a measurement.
{"series": "Selective deposition: a molecule's loss from a layer of each inhibitor on amorphous Al₂O₃ with 7.2 OH per nm², by H₂ [hydrogen]", "what_changes": "the inhibitor", "about": "These values are gathered from the members' own records, and the series may have further members that aren't given here. A pair of members is compared in the methods that have both. The methods disagree on it if two put it in opposite orders, each by more than any stated margin, and it's otherwise too close to tell if one is within that margin. Signs are counted likewise. A percentage is null where the mean size is within the margin. Agreement between methods doesn't show that they're right.", "quantities": [{"quantity": "the energy of the fastest reaction's top, from the reactants, in eV", "methods_and_checks": ["Each member is the first loss from one small, full layer, of a molecule from its better-held half (or of the nearest pairs, for a disulfide). A molecule's going back as it came is left out of the losses by heat. Which sorts were searched depends on what lies near those molecules, such as a proton of the face's, so a difference between members may be their packings' doing. A lower path, or another reaction altogether, may exist. Plane-wave PAW DFT on slabs in the DFT code. Learned potentials proposed the structures, r²SCAN+rVV10 converged them, and any other method is a single point on those. Energies have no zero-point terms. The fastest of the searched reactions is taken for each member, by transition-state theory at 250 °C and 10 Pa, so its sort can change along the series. No rate can exceed the gas's collisions with a site. A star marks what is bound to the surface, and an amorphous face is one small patch, whose sites may not be typical. A product can fall back until its by-product leaves, or until a further step uses it up, which is assumed to take a second. An H atom that splits off an arriving molecule on a metal is assumed not to return. This method's transition states missed our check against measurements: r²SCAN+rVV10 put 18 of 19, mostly of small molecules on silicon and metals, lower against the gas than experiments do, and was off by 0.38 eV on average (76% of their mean size, or 3.7 decades in a rate at 250 °C), and rev-vdW-DF2 by 0.30 eV (59%). A second check judged r²SCAN+rVV10's mean errors by pass marks that we fixed beforehand. Its measurements are mostly of small molecules, and its desorptions mostly of weakly bound ones, near 200 K. The 55 free-energy barriers to desorption from metals were 22% off, mostly too high, which passes, but is no better than guessing one value for all (rev-vdW-DF2 was 30% off, mostly too low, and misses). Without Au and Ag r²SCAN+rVV10's error is 32%, which would miss. The 31 on bare oxides and graphite were 18% off, which passes (rev-vdW-DF2 was 29% off, and misses). The 20 prefactors of desorption were 1.5 decades off, mostly too high, which only just passes, but is no better than guessing one value for all. The 16 free-energy barriers to a first reaction on metals were 26% off, mostly too low, which misses (rev-vdW-DF2 was 26% off, mostly too low, and misses). The 14 free-energy barriers to a layer's decomposition on metals were 51% off, mostly too high, which misses, and is no better than guessing one value for all (rev-vdW-DF2 was 50% off, and misses). The worst was four times too high, in a perfect layer that left its fragments no free site, and 3 more layers gave no value. The 10 chances that a precursor reacts at a collision were 4.2 decades off, too high in 8, which misses, and is no better than guessing one value for all (rev-vdW-DF2 was 4.0 decades off, too high in 8, and misses). About half of those references are our estimates from the dose that saturates a face, whereas the calculation is for its best site. The 12 chances that H₂ or CH₄ reacts at a collision with a metal were 1.6 decades off, too high in 12, which passes (rev-vdW-DF2 was 1.0 decades off, too high in 10, and passes). The 43 full layers' densities were 27% off, which misses. On metals the outcome was right for 42 of 43 molecules that react on heating, and 18 of 27 that leave whole, which misses. Another 5 of its slowest cases hadn't ended. No rate was checked for a precursor of Mo, Ru or Hf, on a native oxide, or for any precursor on a layer. These are calculated steps on ideal slabs, and no forecast of whether or where a film grows, even where the methods agree. A rule that we built on such steps called 22 of 50 published cases of selective deposition rightly (44%), where always saying “no selectivity” gets 25."], "members": [{"member": "AcOH [acetic acid]", "note": "C₂H₃O₂* + H₂ → AcOH + H*. In r²SCAN+rVV10 its products lie 0.66 eV above that top, which can matter more to its rate. The layer is crowded, in that its weakest molecule gains 1.1 eV less than a lone one in r²SCAN+rVV10. Any one molecule's loss can relieve that, so a fast loss may only thin the layer.", "r²SCAN+rVV10": 1.25, "rev-vdW-DF2": 1.26, "optB88-vdW": 1.31, "HSE06-D3(BJ)": 1.26, "ωB97M-V": 1.43}, {"member": "BuPO₃H₂ [butylphosphonic acid]", "note": "C₄H₁₀O₃P* + H₂ → BuPO₃H₂ + H*. A stretch of its way has no located saddle, and a higher one may lie there. In r²SCAN+rVV10 its products lie 0.92 eV above that top, which can matter more to its rate. The layer is crowded, in that its weakest molecule gains 0.4 eV less than a lone one in r²SCAN+rVV10. Any one molecule's loss can relieve that, so a fast loss may only thin the layer.", "r²SCAN+rVV10": 1.84, "rev-vdW-DF2": 1.76, "optB88-vdW": 1.81, "HSE06-D3(BJ)": 1.83, "ωB97M-V": 1.96}, {"member": "CF₃COOH [trifluoroacetic acid]", "note": "C₂F₃O₂* + H₂ → CF₃COOH + H*. In r²SCAN+rVV10 its products lie 0.37 eV above that top, which can matter more to its rate. The layer is crowded, in that its weakest molecule gains 0.7 eV less than a lone one in r²SCAN+rVV10. Any one molecule's loss can relieve that, so a fast loss may only thin the layer.", "rev-vdW-DF2": 1.84, "optB88-vdW": 1.84, "HSE06-D3(BJ)": 1.83, "ωB97M-V": 1.87}, {"member": "EtI [iodoethane]", "note": "C₂H₅O* + H₂ → C₂H₆O + H*. In r²SCAN+rVV10 its products lie 0.60 eV above that top, which can matter more to its rate. The layer is crowded, in that its weakest molecule gains 0.3 eV less than a lone one in r²SCAN+rVV10. Any one molecule's loss can relieve that, so a fast loss may only thin the layer.", "r²SCAN+rVV10": 1.54, "rev-vdW-DF2": 1.56, "optB88-vdW": 1.59, "ωB97M-V": 1.7}, {"member": "EtOH [ethanol]", "note": "C₂H₅O* + H₂ → EtOH + H*. In r²SCAN+rVV10 its products lie 0.70 eV above that top, which can matter more to its rate. The layer is crowded, in that its weakest molecule gains 0.3 eV less than a lone one in r²SCAN+rVV10. Any one molecule's loss can relieve that, so a fast loss may only thin the layer.", "r²SCAN+rVV10": 1.39, "rev-vdW-DF2": 1.37, "optB88-vdW": 1.42, "HSE06-D3(BJ)": 1.42, "ωB97M-V": 1.57}, {"member": "EtSH [ethanethiol]", "note": "C₂H₅S* + H₂ → EtSH + H*. Its top is the highest structure on the lowest way through all that DFT's search calculated, and may be no true saddle. Some states of C₂H₅S* + H₂ → EtSH + H* were found at another of the layer's molecules than its first path, so the atoms that are listed for those may be a bystander's.", "optB88-vdW": 1.48, "HSE06-D3(BJ)": 1.43, "ωB97M-V": 1.63}, {"member": "HCOOH [formic acid]", "note": "CHO₂* + H₂ → HCOOH + H*. In r²SCAN+rVV10 its products lie 0.83 eV above that top, which can matter more to its rate. The layer is crowded, in that its weakest molecule gains 0.6 eV less than a lone one in r²SCAN+rVV10. Any one molecule's loss can relieve that, so a fast loss may only thin the layer.", "rev-vdW-DF2": 1.42, "optB88-vdW": 1.43, "ωB97M-V": 1.61}, {"member": "Hacac [acetylacetone (enol)]", "note": "C₅H₇O₂* + H₂ → Hacac + H*. In r²SCAN+rVV10 its products lie 0.55 eV above that top, which can matter more to its rate. The layer is crowded, in that its weakest molecule gains 0.7 eV less than a lone one in r²SCAN+rVV10. Any one molecule's loss can relieve that, so a fast loss may only thin the layer.", "r²SCAN+rVV10": 1.63, "rev-vdW-DF2": 1.61, "optB88-vdW": 1.64, "HSE06-D3(BJ)": 1.57, "ωB97M-V": 1.61}, {"member": "HexSH [hexanethiol]", "note": "C₆H₁₃S* + H₂ → HexSH + H*. ", "r²SCAN+rVV10": 1.71, "rev-vdW-DF2": 1.73, "optB88-vdW": 1.78, "HSE06-D3(BJ)": 1.73, "ωB97M-V": 1.91}, {"member": "Hhfac [hexafluoroacetylacetone (enol)]", "note": "C₅HF₆O₂* + H₂ → Hhfac + H*. In r²SCAN+rVV10 its products lie 0.65 eV above that top, which can matter more to its rate. The layer is crowded, in that its weakest molecule gains 0.9 eV less than a lone one in r²SCAN+rVV10. Any one molecule's loss can relieve that, so a fast loss may only thin the layer.", "r²SCAN+rVV10": 1.7, "rev-vdW-DF2": 1.66, "optB88-vdW": 1.72, "HSE06-D3(BJ)": 1.59, "ωB97M-V": 1.81}, {"member": "Hthd [2,2,6,6-tetramethyl-3,5-heptanedione (enol)]", "note": "C₁₁H₁₉O₂* + H₂ → Hthd + H*. A stretch of its way has no located saddle, and a higher one may lie there. In r²SCAN+rVV10 its products lie 0.68 eV above that top, which can matter more to its rate.", "r²SCAN+rVV10": 1.81, "rev-vdW-DF2": 1.83, "optB88-vdW": 1.86, "HSE06-D3(BJ)": 1.83, "ωB97M-V": 1.94}, {"member": "MeSH [methanethiol]", "note": "CH₃S* + H₂ → MeSH + H*.", "r²SCAN+rVV10": 1.47, "rev-vdW-DF2": 1.45, "optB88-vdW": 1.5, "HSE06-D3(BJ)": 1.48, "ωB97M-V": 1.7}, {"member": "MeSO₃H [methanesulfonic acid]", "note": "CH₃O₃S* + H₂ → MeSO₃H + H*. Another proposed path, which might be lower, came to nothing in DFT. In r²SCAN+rVV10 its products lie 0.65 eV above that top, which can matter more to its rate. The layer is crowded, in that its weakest molecule gains 0.7 eV less than a lone one in r²SCAN+rVV10. Any one molecule's loss can relieve that, so a fast loss may only thin the layer.", "r²SCAN+rVV10": 2.06, "rev-vdW-DF2": 2.01, "optB88-vdW": 2.05, "HSE06-D3(BJ)": 2.08, "ωB97M-V": 2.13}, {"member": "OctSH [1-octanethiol]", "note": "C₈H₁₇S* + H₂ → OctSH + H*. In r²SCAN+rVV10 its products lie 0.35 eV above that top, which can matter more to its rate. The layer is crowded, in that its weakest molecule gains 0.6 eV less than a lone one in r²SCAN+rVV10. Any one molecule's loss can relieve that, so a fast loss may only thin the layer.", "optB88-vdW": 1.45, "HSE06-D3(BJ)": 1.43, "ωB97M-V": 1.63}, {"member": "PhSH [benzenethiol]", "note": "C₆H₅S* + H₂ → PhSH + H*. A stretch of its way has no located saddle, and a higher one may lie there. In r²SCAN+rVV10 its products lie 0.53 eV above that top, which can matter more to its rate. One of the face's protons moved to, or well towards, another atom under the bound molecule. The binding includes that, and no barrier to it was searched for. The layer is crowded, in that its weakest molecule gains 0.5 eV less than a lone one in r²SCAN+rVV10. Any one molecule's loss can relieve that, so a fast loss may only thin the layer.", "r²SCAN+rVV10": 1.22, "rev-vdW-DF2": 1.28, "optB88-vdW": 1.33, "HSE06-D3(BJ)": 1.21, "ωB97M-V": 1.39}, {"member": "Si(nBu)(OH)₃ [butyltrihydroxysilane]", "note": "C₄H₁₁O₂Si* + H₂ → C₄H₁₂O₂Si + H*. In r²SCAN+rVV10 its products lie 0.81 eV above that top, which can matter more to its rate.", "r²SCAN+rVV10": 2.15, "rev-vdW-DF2": 2.13, "optB88-vdW": 2.2, "HSE06-D3(BJ)": 2.13, "ωB97M-V": 2.27}, {"member": "Si(nPr)Cl₃ [trichloro(propyl)silane]", "note": "C₃H₇Cl₂Si* + H₂ → C₃H₈Cl₂Si + H*. A stretch of its way has no located saddle, and a higher one may lie there. The layer is crowded, in that its weakest molecule gains 0.4 eV less than a lone one in r²SCAN+rVV10. Any one molecule's loss can relieve that, so a fast loss may only thin the layer.", "r²SCAN+rVV10": 1.97, "rev-vdW-DF2": 1.98, "optB88-vdW": 2.05, "HSE06-D3(BJ)": 1.94, "ωB97M-V": 2.04}, {"member": "SiMe₂(NMe₂)₂ [bis(dimethylamino)dimethylsilane]", "note": "C₄H₁₂NOSi* + H₂ → C₄H₁₃NOSi + H*. Its top has no imaginary vibration among the atoms that were moved, so it's very flat, or needs more of the face to move. Where a top has no imaginary vibration, its softest one is taken as the reaction's. In r²SCAN+rVV10 its products lie 0.57 eV above that top, which can matter more to its rate. The layer is crowded, in that its weakest molecule gains 0.3 eV less than a lone one in r²SCAN+rVV10. Any one molecule's loss can relieve that, so a fast loss may only thin the layer.", "optB88-vdW": 1.85, "HSE06-D3(BJ)": 1.74, "ωB97M-V": 1.75}, {"member": "SiMe₂(nBu)(NMe₂) [butyl(dimethylamino)dimethylsilane]", "note": "C₆H₁₅OSi* + H₂ → C₆H₁₆OSi + H*. In r²SCAN+rVV10 its products lie 0.45 eV above that top, which can matter more to its rate. The layer is crowded, in that its weakest molecule gains 0.4 eV less than a lone one in r²SCAN+rVV10. Any one molecule's loss can relieve that, so a fast loss may only thin the layer.", "r²SCAN+rVV10": 1.79, "rev-vdW-DF2": 1.78, "optB88-vdW": 1.85, "HSE06-D3(BJ)": 1.75, "ωB97M-V": 1.85}, {"member": "SiMe₂(nOct)(NMe₂) [(dimethylamino)dimethyl(octyl)silane]", "note": "C₁₀H₂₃OSi* + H₂ → C₁₀H₂₄OSi + H*. In r²SCAN+rVV10 its products lie 0.93 eV above that top, which can matter more to its rate. One of the face's protons moved to, or well towards, another atom under the bound molecule. The binding includes that, and no barrier to it was searched for. The layer is crowded, in that its weakest molecule gains 0.5 eV less than a lone one in r²SCAN+rVV10. Any one molecule's loss can relieve that, so a fast loss may only thin the layer.", "r²SCAN+rVV10": 1.65, "rev-vdW-DF2": 1.65, "optB88-vdW": 1.71, "HSE06-D3(BJ)": 1.63, "ωB97M-V": 1.73}, {"member": "SiMe₃(NEt₂) [(diethylamino)trimethylsilane]", "note": "C₃H₉OSi* + H₂ → C₃H₁₀OSi + H*. In r²SCAN+rVV10 its products lie 0.67 eV above that top, which can matter more to its rate.", "r²SCAN+rVV10": 1.57, "rev-vdW-DF2": 1.62, "optB88-vdW": 1.69, "ωB97M-V": 1.67}, {"member": "SiMe₃(NHSiMe₃) [hexamethyldisilazane]", "note": "C₃H₉OSi* + H₂ → C₃H₁₀OSi + H*. In r²SCAN+rVV10 its products lie 0.67 eV above that top, which can matter more to its rate.", "r²SCAN+rVV10": 1.57, "rev-vdW-DF2": 1.62, "optB88-vdW": 1.69, "ωB97M-V": 1.67}, {"member": "SiMe₃(NMe₂) [(dimethylamino)trimethylsilane]", "note": "C₃H₉OSi* + H₂ → C₃H₁₀OSi + H*.", "r²SCAN+rVV10": 1.91, "rev-vdW-DF2": 1.88, "optB88-vdW": 1.98, "HSE06-D3(BJ)": 1.87, "ωB97M-V": 2.05}, {"member": "SiMe₃Cl [chlorotrimethylsilane]", "note": "C₃H₉OSi* + H₂ → C₃H₁₀OSi + H*. In r²SCAN+rVV10 its products lie 0.64 eV above that top, which can matter more to its rate.", "r²SCAN+rVV10": 1.62, "rev-vdW-DF2": 1.66, "optB88-vdW": 1.74, "HSE06-D3(BJ)": 1.57, "ωB97M-V": 1.73}, {"member": "SiPh(OMe)₃ [trimethoxy(phenyl)silane]", "note": "C₈H₁₁O₂Si* + H₂ → C₈H₁₂O₂Si + H*. Its saddle is that of one stage of the reaction, and wasn't joined to the reactants and the product, so a higher one may lie on the way. In r²SCAN+rVV10 its products lie 0.44 eV above that top, which can matter more to its rate. Another reaction is quicker, but mostly turns back (C₈H₁₁O₃Si* + H₂ → C₈H₁₂O₃Si + H*).", "rev-vdW-DF2": 1.92, "optB88-vdW": 2.0, "HSE06-D3(BJ)": 1.9, "ωB97M-V": 2.07}, {"member": "aniline", "note": "C₆H₆N* + H₂ → aniline + H*. The layer is crowded, in that its weakest molecule gains 0.3 eV less than a lone one in r²SCAN+rVV10. Any one molecule's loss can relieve that, so a fast loss may only thin the layer.", "r²SCAN+rVV10": 1.65, "rev-vdW-DF2": 1.63, "optB88-vdW": 1.66, "HSE06-D3(BJ)": 1.67}, {"member": "benzotriazole", "note": "C₆H₄N₃* + H₂ → benzotriazole + H*. In r²SCAN+rVV10 its products lie 0.44 eV above that top, which can matter more to its rate. One of the face's protons moved to, or well towards, another atom under the bound molecule. The binding includes that, and no barrier to it was searched for. The layer is crowded, in that its weakest molecule gains 0.5 eV less than a lone one in r²SCAN+rVV10. Any one molecule's loss can relieve that, so a fast loss may only thin the layer.", "r²SCAN+rVV10": 1.41, "rev-vdW-DF2": 1.54, "optB88-vdW": 1.62}, {"member": "iPrOH [isopropanol]", "note": "C₃H₇O* + H₂ → iPrOH + H*. In r²SCAN+rVV10 its products lie 0.89 eV above that top, which can matter more to its rate.", "r²SCAN+rVV10": 1.51, "optB88-vdW": 1.55, "HSE06-D3(BJ)": 1.47, "ωB97M-V": 1.68}, {"member": "nPrCOOH [butanoic acid]", "note": "C₄H₇O₂* + H₂ → nPrCOOH + H*. A stretch of its way has no located saddle, and a higher one may lie there. In r²SCAN+rVV10 its products lie 0.29 eV above that top, which can matter more to its rate. The layer is crowded, in that its weakest molecule gains 0.6 eV less than a lone one in r²SCAN+rVV10. Any one molecule's loss can relieve that, so a fast loss may only thin the layer.", "r²SCAN+rVV10": 1.81, "rev-vdW-DF2": 1.83, "optB88-vdW": 1.94, "HSE06-D3(BJ)": 1.75, "ωB97M-V": 1.97}, {"member": "pyrrole", "note": "C₄H₄N* + H₂ → pyrrole + H*. A stretch of its way has no located saddle, and a higher one may lie there. ", "r²SCAN+rVV10": 1.59, "rev-vdW-DF2": 1.67, "optB88-vdW": 1.72, "HSE06-D3(BJ)": 1.56, "ωB97M-V": 1.69}, {"member": "tBuCOOH [pivalic acid]", "note": "C₅H₉O₂* + H₂ → tBuCOOH + H*. A stretch of its way has no located saddle, and a higher one may lie there. The layer is crowded, in that its weakest molecule gains 0.8 eV less than a lone one in r²SCAN+rVV10. Any one molecule's loss can relieve that, so a fast loss may only thin the layer.", "rev-vdW-DF2": 1.29, "optB88-vdW": 1.31, "HSE06-D3(BJ)": 1.16}, {"member": "triazole [1,2,4-triazole]", "note": "C₂H₂N₃* + H₂ → triazole + H*. In r²SCAN+rVV10 its products lie 0.20 eV above that top, which can matter more to its rate.", "r²SCAN+rVV10": 2.63, "rev-vdW-DF2": 2.54, "optB88-vdW": 2.62, "HSE06-D3(BJ)": 2.64, "ωB97M-V": 2.79}]}, {"quantity": "the fastest reaction's barrier from the bound molecule, in eV", "methods_and_checks": ["Each member is the first loss from one small, full layer, of a molecule from its better-held half (or of the nearest pairs, for a disulfide). A molecule's going back as it came is left out of the losses by heat. Which sorts were searched depends on what lies near those molecules, such as a proton of the face's, so a difference between members may be their packings' doing. A lower path, or another reaction altogether, may exist. Plane-wave PAW DFT on slabs in the DFT code. Learned potentials proposed the structures, r²SCAN+rVV10 converged them, and any other method is a single point on those. Energies have no zero-point terms. The fastest of the searched reactions is taken for each member, by transition-state theory at 250 °C and 10 Pa, so its sort can change along the series. No rate can exceed the gas's collisions with a site. A star marks what is bound to the surface, and an amorphous face is one small patch, whose sites may not be typical. A product can fall back until its by-product leaves, or until a further step uses it up, which is assumed to take a second. An H atom that splits off an arriving molecule on a metal is assumed not to return. This method's transition states missed our check against measurements: r²SCAN+rVV10 put 18 of 19, mostly of small molecules on silicon and metals, lower against the gas than experiments do, and was off by 0.38 eV on average (76% of their mean size, or 3.7 decades in a rate at 250 °C), and rev-vdW-DF2 by 0.30 eV (59%). A second check judged r²SCAN+rVV10's mean errors by pass marks that we fixed beforehand. Its measurements are mostly of small molecules, and its desorptions mostly of weakly bound ones, near 200 K. The 55 free-energy barriers to desorption from metals were 22% off, mostly too high, which passes, but is no better than guessing one value for all (rev-vdW-DF2 was 30% off, mostly too low, and misses). Without Au and Ag r²SCAN+rVV10's error is 32%, which would miss. The 31 on bare oxides and graphite were 18% off, which passes (rev-vdW-DF2 was 29% off, and misses). The 20 prefactors of desorption were 1.5 decades off, mostly too high, which only just passes, but is no better than guessing one value for all. The 16 free-energy barriers to a first reaction on metals were 26% off, mostly too low, which misses (rev-vdW-DF2 was 26% off, mostly too low, and misses). The 14 free-energy barriers to a layer's decomposition on metals were 51% off, mostly too high, which misses, and is no better than guessing one value for all (rev-vdW-DF2 was 50% off, and misses). The worst was four times too high, in a perfect layer that left its fragments no free site, and 3 more layers gave no value. The 10 chances that a precursor reacts at a collision were 4.2 decades off, too high in 8, which misses, and is no better than guessing one value for all (rev-vdW-DF2 was 4.0 decades off, too high in 8, and misses). About half of those references are our estimates from the dose that saturates a face, whereas the calculation is for its best site. The 12 chances that H₂ or CH₄ reacts at a collision with a metal were 1.6 decades off, too high in 12, which passes (rev-vdW-DF2 was 1.0 decades off, too high in 10, and passes). The 43 full layers' densities were 27% off, which misses. On metals the outcome was right for 42 of 43 molecules that react on heating, and 18 of 27 that leave whole, which misses. Another 5 of its slowest cases hadn't ended. No rate was checked for a precursor of Mo, Ru or Hf, on a native oxide, or for any precursor on a layer. These are calculated steps on ideal slabs, and no forecast of whether or where a film grows, even where the methods agree. A rule that we built on such steps called 22 of 50 published cases of selective deposition rightly (44%), where always saying “no selectivity” gets 25."], "members": [{"member": "AcOH [acetic acid]", "note": "C₂H₃O₂* + H₂ → AcOH + H*. In r²SCAN+rVV10 its products lie 0.66 eV above that top, which can matter more to its rate. The layer is crowded, in that its weakest molecule gains 1.1 eV less than a lone one in r²SCAN+rVV10. Any one molecule's loss can relieve that, so a fast loss may only thin the layer.", "r²SCAN+rVV10": 1.35, "rev-vdW-DF2": 1.35, "optB88-vdW": 1.43, "HSE06-D3(BJ)": 1.36, "ωB97M-V": 1.54}, {"member": "BuPO₃H₂ [butylphosphonic acid]", "note": "C₄H₁₀O₃P* + H₂ → BuPO₃H₂ + H*. A stretch of its way has no located saddle, and a higher one may lie there. In r²SCAN+rVV10 its products lie 0.92 eV above that top, which can matter more to its rate. The layer is crowded, in that its weakest molecule gains 0.4 eV less than a lone one in r²SCAN+rVV10. Any one molecule's loss can relieve that, so a fast loss may only thin the layer.", "r²SCAN+rVV10": 1.89, "rev-vdW-DF2": 1.84, "optB88-vdW": 1.92, "HSE06-D3(BJ)": 1.93, "ωB97M-V": 2.04}, {"member": "CF₃COOH [trifluoroacetic acid]", "note": "C₂F₃O₂* + H₂ → CF₃COOH + H*. In r²SCAN+rVV10 its products lie 0.37 eV above that top, which can matter more to its rate. The layer is crowded, in that its weakest molecule gains 0.7 eV less than a lone one in r²SCAN+rVV10. Any one molecule's loss can relieve that, so a fast loss may only thin the layer.", "rev-vdW-DF2": 1.96, "optB88-vdW": 1.99, "HSE06-D3(BJ)": 1.97, "ωB97M-V": 2.04}, {"member": "EtI [iodoethane]", "note": "C₂H₅O* + H₂ → C₂H₆O + H*. In r²SCAN+rVV10 its products lie 0.60 eV above that top, which can matter more to its rate. The layer is crowded, in that its weakest molecule gains 0.3 eV less than a lone one in r²SCAN+rVV10. Any one molecule's loss can relieve that, so a fast loss may only thin the layer.", "r²SCAN+rVV10": 1.66, "rev-vdW-DF2": 1.68, "optB88-vdW": 1.76, "HSE06-D3(BJ)": 1.66, "ωB97M-V": 1.85}, {"member": "EtOH [ethanol]", "note": "C₂H₅O* + H₂ → EtOH + H*. In r²SCAN+rVV10 its products lie 0.70 eV above that top, which can matter more to its rate. The layer is crowded, in that its weakest molecule gains 0.3 eV less than a lone one in r²SCAN+rVV10. Any one molecule's loss can relieve that, so a fast loss may only thin the layer.", "r²SCAN+rVV10": 1.47, "rev-vdW-DF2": 1.42, "optB88-vdW": 1.51, "HSE06-D3(BJ)": 1.5, "ωB97M-V": 1.67}, {"member": "EtSH [ethanethiol]", "note": "C₂H₅S* + H₂ → EtSH + H*. Its top is the highest structure on the lowest way through all that DFT's search calculated, and may be no true saddle. Some states of C₂H₅S* + H₂ → EtSH + H* were found at another of the layer's molecules than its first path, so the atoms that are listed for those may be a bystander's.", "r²SCAN+rVV10": 1.45, "rev-vdW-DF2": 1.48, "optB88-vdW": 1.56, "HSE06-D3(BJ)": 1.5, "ωB97M-V": 1.71}, {"member": "HCOOH [formic acid]", "note": "CHO₂* + H₂ → HCOOH + H*. In r²SCAN+rVV10 its products lie 0.83 eV above that top, which can matter more to its rate. The layer is crowded, in that its weakest molecule gains 0.6 eV less than a lone one in r²SCAN+rVV10. Any one molecule's loss can relieve that, so a fast loss may only thin the layer.", "rev-vdW-DF2": 1.51, "optB88-vdW": 1.54, "HSE06-D3(BJ)": 1.49, "ωB97M-V": 1.71}, {"member": "Hacac [acetylacetone (enol)]", "note": "C₅H₇O₂* + H₂ → Hacac + H*. In r²SCAN+rVV10 its products lie 0.55 eV above that top, which can matter more to its rate. The layer is crowded, in that its weakest molecule gains 0.7 eV less than a lone one in r²SCAN+rVV10. Any one molecule's loss can relieve that, so a fast loss may only thin the layer.", "r²SCAN+rVV10": 1.77, "rev-vdW-DF2": 1.75, "optB88-vdW": 1.82, "HSE06-D3(BJ)": 1.73, "ωB97M-V": 1.78}, {"member": "Hthd [2,2,6,6-tetramethyl-3,5-heptanedione (enol)]", "note": "C₁₁H₁₉O₂* + H₂ → Hthd + H*. A stretch of its way has no located saddle, and a higher one may lie there. In r²SCAN+rVV10 its products lie 0.68 eV above that top, which can matter more to its rate.", "r²SCAN+rVV10": 1.92, "rev-vdW-DF2": 1.93, "optB88-vdW": 2.01, "HSE06-D3(BJ)": 1.94, "ωB97M-V": 2.11}, {"member": "MeSH [methanethiol]", "note": "CH₃S* + H₂ → MeSH + H*.", "r²SCAN+rVV10": 1.56, "rev-vdW-DF2": 1.55, "optB88-vdW": 1.63, "HSE06-D3(BJ)": 1.6, "ωB97M-V": 1.82}, {"member": "MeSO₃H [methanesulfonic acid]", "note": "CH₃O₃S* + H₂ → MeSO₃H + H*. Another proposed path, which might be lower, came to nothing in DFT. In r²SCAN+rVV10 its products lie 0.65 eV above that top, which can matter more to its rate. The layer is crowded, in that its weakest molecule gains 0.7 eV less than a lone one in r²SCAN+rVV10. Any one molecule's loss can relieve that, so a fast loss may only thin the layer.", "r²SCAN+rVV10": 2.12, "rev-vdW-DF2": 2.09, "optB88-vdW": 2.15, "HSE06-D3(BJ)": 2.18, "ωB97M-V": 2.21}, {"member": "OctSH [1-octanethiol]", "note": "C₈H₁₇S* + H₂ → OctSH + H*. In r²SCAN+rVV10 its products lie 0.35 eV above that top, which can matter more to its rate. The layer is crowded, in that its weakest molecule gains 0.6 eV less than a lone one in r²SCAN+rVV10. Any one molecule's loss can relieve that, so a fast loss may only thin the layer.", "rev-vdW-DF2": 1.43, "optB88-vdW": 1.53, "HSE06-D3(BJ)": 1.49, "ωB97M-V": 1.73}, {"member": "PhSH [benzenethiol]", "note": "C₆H₅S* + H₂ → PhSH + H*. A stretch of its way has no located saddle, and a higher one may lie there. In r²SCAN+rVV10 its products lie 0.53 eV above that top, which can matter more to its rate. One of the face's protons moved to, or well towards, another atom under the bound molecule. The binding includes that, and no barrier to it was searched for. The layer is crowded, in that its weakest molecule gains 0.5 eV less than a lone one in r²SCAN+rVV10. Any one molecule's loss can relieve that, so a fast loss may only thin the layer.", "r²SCAN+rVV10": 1.27, "rev-vdW-DF2": 1.36, "optB88-vdW": 1.43, "HSE06-D3(BJ)": 1.24, "ωB97M-V": 1.48}, {"member": "Si(nBu)(OH)₃ [butyltrihydroxysilane]", "note": "C₄H₁₁O₂Si* + H₂ → C₄H₁₂O₂Si + H*. In r²SCAN+rVV10 its products lie 0.81 eV above that top, which can matter more to its rate.", "r²SCAN+rVV10": 2.17, "rev-vdW-DF2": 2.13, "optB88-vdW": 2.21, "HSE06-D3(BJ)": 2.16, "ωB97M-V": 2.31}, {"member": "Si(nPr)Cl₃ [trichloro(propyl)silane]", "note": "C₃H₇Cl₂Si* + H₂ → C₃H₈Cl₂Si + H*. A stretch of its way has no located saddle, and a higher one may lie there. The layer is crowded, in that its weakest molecule gains 0.4 eV less than a lone one in r²SCAN+rVV10. Any one molecule's loss can relieve that, so a fast loss may only thin the layer.", "r²SCAN+rVV10": 2.09, "rev-vdW-DF2": 2.1, "optB88-vdW": 2.22, "HSE06-D3(BJ)": 2.07, "ωB97M-V": 2.19}, {"member": "SiMe₂(NMe₂)₂ [bis(dimethylamino)dimethylsilane]", "note": "C₄H₁₂NOSi* + H₂ → C₄H₁₃NOSi + H*. Its top has no imaginary vibration among the atoms that were moved, so it's very flat, or needs more of the face to move. Where a top has no imaginary vibration, its softest one is taken as the reaction's. In r²SCAN+rVV10 its products lie 0.57 eV above that top, which can matter more to its rate. The layer is crowded, in that its weakest molecule gains 0.3 eV less than a lone one in r²SCAN+rVV10. Any one molecule's loss can relieve that, so a fast loss may only thin the layer.", "r²SCAN+rVV10": 1.91, "rev-vdW-DF2": 1.87, "optB88-vdW": 1.96, "HSE06-D3(BJ)": 1.83, "ωB97M-V": 1.9}, {"member": "SiMe₂(nBu)(NMe₂) [butyl(dimethylamino)dimethylsilane]", "note": "C₆H₁₅OSi* + H₂ → C₆H₁₆OSi + H*. In r²SCAN+rVV10 its products lie 0.45 eV above that top, which can matter more to its rate. The layer is crowded, in that its weakest molecule gains 0.4 eV less than a lone one in r²SCAN+rVV10. Any one molecule's loss can relieve that, so a fast loss may only thin the layer.", "r²SCAN+rVV10": 1.88, "rev-vdW-DF2": 1.83, "optB88-vdW": 1.93, "HSE06-D3(BJ)": 1.83, "ωB97M-V": 1.99}, {"member": "SiMe₂(nOct)(NMe₂) [(dimethylamino)dimethyl(octyl)silane]", "note": "C₁₀H₂₃OSi* + H₂ → C₁₀H₂₄OSi + H*. In r²SCAN+rVV10 its products lie 0.93 eV above that top, which can matter more to its rate. One of the face's protons moved to, or well towards, another atom under the bound molecule. The binding includes that, and no barrier to it was searched for. The layer is crowded, in that its weakest molecule gains 0.5 eV less than a lone one in r²SCAN+rVV10. Any one molecule's loss can relieve that, so a fast loss may only thin the layer.", "r²SCAN+rVV10": 1.82, "rev-vdW-DF2": 1.77, "optB88-vdW": 1.87, "ωB97M-V": 1.94}, {"member": "SiMe₃(NEt₂) [(diethylamino)trimethylsilane]", "note": "C₃H₉OSi* + H₂ → C₃H₁₀OSi + H*. In r²SCAN+rVV10 its products lie 0.67 eV above that top, which can matter more to its rate.", "r²SCAN+rVV10": 1.63, "rev-vdW-DF2": 1.67, "optB88-vdW": 1.77, "HSE06-D3(BJ)": 1.59, "ωB97M-V": 1.74}, {"member": "SiMe₃(NHSiMe₃) [hexamethyldisilazane]", "note": "C₃H₉OSi* + H₂ → C₃H₁₀OSi + H*. In r²SCAN+rVV10 its products lie 0.67 eV above that top, which can matter more to its rate.", "r²SCAN+rVV10": 1.63, "rev-vdW-DF2": 1.67, "optB88-vdW": 1.77, "HSE06-D3(BJ)": 1.59, "ωB97M-V": 1.74}, {"member": "SiMe₃(NMe₂) [(dimethylamino)trimethylsilane]", "note": "C₃H₉OSi* + H₂ → C₃H₁₀OSi + H*.", "r²SCAN+rVV10": 2.01, "rev-vdW-DF2": 2.0, "optB88-vdW": 2.14, "HSE06-D3(BJ)": 2.01, "ωB97M-V": 2.18}, {"member": "SiMe₃Cl [chlorotrimethylsilane]", "note": "C₃H₉OSi* + H₂ → C₃H₁₀OSi + H*. In r²SCAN+rVV10 its products lie 0.64 eV above that top, which can matter more to its rate.", "r²SCAN+rVV10": 1.69, "rev-vdW-DF2": 1.75, "optB88-vdW": 1.84, "HSE06-D3(BJ)": 1.65}, {"member": "SiPh(OMe)₃ [trimethoxy(phenyl)silane]", "note": "C₈H₁₁O₂Si* + H₂ → C₈H₁₂O₂Si + H*. Its saddle is that of one stage of the reaction, and wasn't joined to the reactants and the product, so a higher one may lie on the way. In r²SCAN+rVV10 its products lie 0.44 eV above that top, which can matter more to its rate. Another reaction is quicker, but mostly turns back (C₈H₁₁O₃Si* + H₂ → C₈H₁₂O₃Si + H*).", "r²SCAN+rVV10": 2.04, "rev-vdW-DF2": 2.0, "optB88-vdW": 2.12, "HSE06-D3(BJ)": 2.01, "ωB97M-V": 2.19}, {"member": "aniline", "note": "C₆H₆N* + H₂ → aniline + H*. The layer is crowded, in that its weakest molecule gains 0.3 eV less than a lone one in r²SCAN+rVV10. Any one molecule's loss can relieve that, so a fast loss may only thin the layer.", "r²SCAN+rVV10": 1.71, "rev-vdW-DF2": 1.69, "optB88-vdW": 1.76, "HSE06-D3(BJ)": 1.74, "ωB97M-V": 1.89}, {"member": "benzotriazole", "note": "C₆H₄N₃* + H₂ → benzotriazole + H*. In r²SCAN+rVV10 its products lie 0.44 eV above that top, which can matter more to its rate. One of the face's protons moved to, or well towards, another atom under the bound molecule. The binding includes that, and no barrier to it was searched for. The layer is crowded, in that its weakest molecule gains 0.5 eV less than a lone one in r²SCAN+rVV10. Any one molecule's loss can relieve that, so a fast loss may only thin the layer.", "r²SCAN+rVV10": 1.59, "rev-vdW-DF2": 1.7, "optB88-vdW": 1.81, "HSE06-D3(BJ)": 1.58, "ωB97M-V": 1.66}, {"member": "iPrOH [isopropanol]", "note": "C₃H₇O* + H₂ → iPrOH + H*. In r²SCAN+rVV10 its products lie 0.89 eV above that top, which can matter more to its rate.", "r²SCAN+rVV10": 1.63, "rev-vdW-DF2": 1.6, "optB88-vdW": 1.68, "HSE06-D3(BJ)": 1.58, "ωB97M-V": 1.84}, {"member": "nPrCOOH [butanoic acid]", "note": "C₄H₇O₂* + H₂ → nPrCOOH + H*. A stretch of its way has no located saddle, and a higher one may lie there. In r²SCAN+rVV10 its products lie 0.29 eV above that top, which can matter more to its rate. The layer is crowded, in that its weakest molecule gains 0.6 eV less than a lone one in r²SCAN+rVV10. Any one molecule's loss can relieve that, so a fast loss may only thin the layer.", "r²SCAN+rVV10": 1.9, "rev-vdW-DF2": 1.91, "optB88-vdW": 2.05, "HSE06-D3(BJ)": 1.83, "ωB97M-V": 2.08}, {"member": "pyrrole", "note": "C₄H₄N* + H₂ → pyrrole + H*. A stretch of its way has no located saddle, and a higher one may lie there. ", "r²SCAN+rVV10": 1.71, "rev-vdW-DF2": 1.77, "optB88-vdW": 1.85, "HSE06-D3(BJ)": 1.68, "ωB97M-V": 1.83}, {"member": "tBuCOOH [pivalic acid]", "note": "C₅H₉O₂* + H₂ → tBuCOOH + H*. A stretch of its way has no located saddle, and a higher one may lie there. The layer is crowded, in that its weakest molecule gains 0.8 eV less than a lone one in r²SCAN+rVV10. Any one molecule's loss can relieve that, so a fast loss may only thin the layer.", "rev-vdW-DF2": 1.34, "optB88-vdW": 1.38, "HSE06-D3(BJ)": 1.21, "ωB97M-V": 1.23}, {"member": "triazole [1,2,4-triazole]", "note": "C₂H₂N₃* + H₂ → triazole + H*. In r²SCAN+rVV10 its products lie 0.20 eV above that top, which can matter more to its rate.", "r²SCAN+rVV10": 2.71, "rev-vdW-DF2": 2.59, "optB88-vdW": 2.69, "HSE06-D3(BJ)": 2.71, "ωB97M-V": 2.88}]}, {"quantity": "the fastest reaction's effective free-energy barrier G at 250 °C and 10 Pa, in eV, such that its rate for a site is (kT/h) exp(−G/kT)", "methods_and_checks": ["Each member is the first loss from one small, full layer, of a molecule from its better-held half (or of the nearest pairs, for a disulfide). A molecule's going back as it came is left out of the losses by heat. Which sorts were searched depends on what lies near those molecules, such as a proton of the face's, so a difference between members may be their packings' doing. A lower path, or another reaction altogether, may exist. Plane-wave PAW DFT on slabs in the DFT code. Learned potentials proposed the structures, r²SCAN+rVV10 converged them, and any other method is a single point on those. Energies have no zero-point terms. The fastest of the searched reactions is taken for each member, by transition-state theory at 250 °C and 10 Pa, so its sort can change along the series. No rate can exceed the gas's collisions with a site. A star marks what is bound to the surface, and an amorphous face is one small patch, whose sites may not be typical. A product can fall back until its by-product leaves, or until a further step uses it up, which is assumed to take a second. An H atom that splits off an arriving molecule on a metal is assumed not to return. This method's transition states missed our check against measurements: r²SCAN+rVV10 put 18 of 19, mostly of small molecules on silicon and metals, lower against the gas than experiments do, and was off by 0.38 eV on average (76% of their mean size, or 3.7 decades in a rate at 250 °C), and rev-vdW-DF2 by 0.30 eV (59%). A second check judged r²SCAN+rVV10's mean errors by pass marks that we fixed beforehand. Its measurements are mostly of small molecules, and its desorptions mostly of weakly bound ones, near 200 K. The 55 free-energy barriers to desorption from metals were 22% off, mostly too high, which passes, but is no better than guessing one value for all (rev-vdW-DF2 was 30% off, mostly too low, and misses). Without Au and Ag r²SCAN+rVV10's error is 32%, which would miss. The 31 on bare oxides and graphite were 18% off, which passes (rev-vdW-DF2 was 29% off, and misses). The 20 prefactors of desorption were 1.5 decades off, mostly too high, which only just passes, but is no better than guessing one value for all. The 16 free-energy barriers to a first reaction on metals were 26% off, mostly too low, which misses (rev-vdW-DF2 was 26% off, mostly too low, and misses). The 14 free-energy barriers to a layer's decomposition on metals were 51% off, mostly too high, which misses, and is no better than guessing one value for all (rev-vdW-DF2 was 50% off, and misses). The worst was four times too high, in a perfect layer that left its fragments no free site, and 3 more layers gave no value. The 10 chances that a precursor reacts at a collision were 4.2 decades off, too high in 8, which misses, and is no better than guessing one value for all (rev-vdW-DF2 was 4.0 decades off, too high in 8, and misses). About half of those references are our estimates from the dose that saturates a face, whereas the calculation is for its best site. The 12 chances that H₂ or CH₄ reacts at a collision with a metal were 1.6 decades off, too high in 12, which passes (rev-vdW-DF2 was 1.0 decades off, too high in 10, and passes). The 43 full layers' densities were 27% off, which misses. On metals the outcome was right for 42 of 43 molecules that react on heating, and 18 of 27 that leave whole, which misses. Another 5 of its slowest cases hadn't ended. No rate was checked for a precursor of Mo, Ru or Hf, on a native oxide, or for any precursor on a layer. These are calculated steps on ideal slabs, and no forecast of whether or where a film grows, even where the methods agree. A rule that we built on such steps called 22 of 50 published cases of selective deposition rightly (44%), where always saying “no selectivity” gets 25."], "members": [{"member": "AcOH [acetic acid]", "note": "C₂H₃O₂* + H₂ → AcOH + H*. In r²SCAN+rVV10 its products lie 0.66 eV above that top, which can matter more to its rate. In r²SCAN+rVV10 that rate is 10^-11.7 s⁻¹. The layer is crowded, in that its weakest molecule gains 1.1 eV less than a lone one in r²SCAN+rVV10. Any one molecule's loss can relieve that, so a fast loss may only thin the layer.", "r²SCAN+rVV10": 2.56, "rev-vdW-DF2": 2.47, "optB88-vdW": 2.57, "HSE06-D3(BJ)": 2.45, "ωB97M-V": 2.61}, {"member": "BuPO₃H₂ [butylphosphonic acid]", "note": "C₄H₁₀O₃P* + H₂ → BuPO₃H₂ + H*. A stretch of its way has no located saddle, and a higher one may lie there. In r²SCAN+rVV10 its products lie 0.92 eV above that top, which can matter more to its rate. In r²SCAN+rVV10 that rate is 10^-15.5 s⁻¹. The layer is crowded, in that its weakest molecule gains 0.4 eV less than a lone one in r²SCAN+rVV10. Any one molecule's loss can relieve that, so a fast loss may only thin the layer.", "r²SCAN+rVV10": 2.96, "rev-vdW-DF2": 2.87, "optB88-vdW": 2.94, "HSE06-D3(BJ)": 2.94, "ωB97M-V": 3.07}, {"member": "CF₃COOH [trifluoroacetic acid]", "note": "C₂F₃O₂* + H₂ → CF₃COOH + H*. In r²SCAN+rVV10 its products lie 0.37 eV above that top, which can matter more to its rate. In r²SCAN+rVV10 that rate is 10^-15.4 s⁻¹. The layer is crowded, in that its weakest molecule gains 0.7 eV less than a lone one in r²SCAN+rVV10. Any one molecule's loss can relieve that, so a fast loss may only thin the layer.", "rev-vdW-DF2": 2.99, "optB88-vdW": 2.98, "HSE06-D3(BJ)": 2.97, "ωB97M-V": 3.02}, {"member": "EtI [iodoethane]", "note": "C₂H₅O* + H₂ → C₂H₆O + H*. In r²SCAN+rVV10 its products lie 0.60 eV above that top, which can matter more to its rate. In r²SCAN+rVV10 that rate is 10^-14.1 s⁻¹. The layer is crowded, in that its weakest molecule gains 0.3 eV less than a lone one in r²SCAN+rVV10. Any one molecule's loss can relieve that, so a fast loss may only thin the layer.", "r²SCAN+rVV10": 2.81, "rev-vdW-DF2": 2.79, "optB88-vdW": 2.84, "HSE06-D3(BJ)": 2.75, "ωB97M-V": 2.93}, {"member": "EtOH [ethanol]", "note": "C₂H₅O* + H₂ → EtOH + H*. In r²SCAN+rVV10 its products lie 0.70 eV above that top, which can matter more to its rate. In r²SCAN+rVV10 that rate is 10^-13.0 s⁻¹. The layer is crowded, in that its weakest molecule gains 0.3 eV less than a lone one in r²SCAN+rVV10. Any one molecule's loss can relieve that, so a fast loss may only thin the layer.", "r²SCAN+rVV10": 2.7, "rev-vdW-DF2": 2.57, "optB88-vdW": 2.74, "HSE06-D3(BJ)": 2.59, "ωB97M-V": 2.76}, {"member": "EtSH [ethanethiol]", "note": "C₂H₅S* + H₂ → EtSH + H*. Its top is the highest structure on the lowest way through all that DFT's search calculated, and may be no true saddle. In r²SCAN+rVV10 that rate is 10^-11.5 s⁻¹. Some states of C₂H₅S* + H₂ → EtSH + H* were found at another of the layer's molecules than its first path, so the atoms that are listed for those may be a bystander's.", "r²SCAN+rVV10": 2.54, "rev-vdW-DF2": 2.58, "optB88-vdW": 2.63, "HSE06-D3(BJ)": 2.58, "ωB97M-V": 2.78}, {"member": "HCOOH [formic acid]", "note": "CHO₂* + H₂ → HCOOH + H*. In r²SCAN+rVV10 its products lie 0.83 eV above that top, which can matter more to its rate. In r²SCAN+rVV10 that rate is 10^-14.8 s⁻¹. The layer is crowded, in that its weakest molecule gains 0.6 eV less than a lone one in r²SCAN+rVV10. Any one molecule's loss can relieve that, so a fast loss may only thin the layer.", "rev-vdW-DF2": 2.74, "optB88-vdW": 2.86, "HSE06-D3(BJ)": 2.67, "ωB97M-V": 2.8}, {"member": "Hacac [acetylacetone (enol)]", "note": "C₅H₇O₂* + H₂ → Hacac + H*. In r²SCAN+rVV10 its products lie 0.55 eV above that top, which can matter more to its rate. In r²SCAN+rVV10 that rate is 10^-14.4 s⁻¹. The layer is crowded, in that its weakest molecule gains 0.7 eV less than a lone one in r²SCAN+rVV10. Any one molecule's loss can relieve that, so a fast loss may only thin the layer.", "r²SCAN+rVV10": 2.84, "rev-vdW-DF2": 2.83, "optB88-vdW": 2.86, "HSE06-D3(BJ)": 2.79, "ωB97M-V": 2.84}, {"member": "HexSH [hexanethiol]", "note": "C₆H₁₃S* + H₂ → HexSH + H*. In r²SCAN+rVV10 that rate is 10^-13.6 s⁻¹.", "r²SCAN+rVV10": 2.76, "rev-vdW-DF2": 2.79, "optB88-vdW": 2.84, "HSE06-D3(BJ)": 2.79, "ωB97M-V": 2.97}, {"member": "Hhfac [hexafluoroacetylacetone (enol)]", "note": "C₅HF₆O₂* + H₂ → Hhfac + H*. In r²SCAN+rVV10 its products lie 0.65 eV above that top, which can matter more to its rate. In r²SCAN+rVV10 that rate is 10^-15.0 s⁻¹. The layer is crowded, in that its weakest molecule gains 0.9 eV less than a lone one in r²SCAN+rVV10. Any one molecule's loss can relieve that, so a fast loss may only thin the layer.", "r²SCAN+rVV10": 2.91, "rev-vdW-DF2": 2.84, "optB88-vdW": 3.01, "HSE06-D3(BJ)": 2.76, "ωB97M-V": 2.99}, {"member": "Hthd [2,2,6,6-tetramethyl-3,5-heptanedione (enol)]", "note": "C₁₁H₁₉O₂* + H₂ → Hthd + H*. A stretch of its way has no located saddle, and a higher one may lie there. In r²SCAN+rVV10 its products lie 0.68 eV above that top, which can matter more to its rate. In r²SCAN+rVV10 that rate is 10^-16.1 s⁻¹.", "r²SCAN+rVV10": 3.02, "rev-vdW-DF2": 3.01, "optB88-vdW": 3.32, "HSE06-D3(BJ)": 3.01, "ωB97M-V": 3.2}, {"member": "MeSH [methanethiol]", "note": "CH₃S* + H₂ → MeSH + H*. In r²SCAN+rVV10 that rate is 10^-11.8 s⁻¹.", "r²SCAN+rVV10": 2.57, "rev-vdW-DF2": 2.56, "optB88-vdW": 2.61, "HSE06-D3(BJ)": 2.58, "ωB97M-V": 2.81}, {"member": "MeSO₃H [methanesulfonic acid]", "note": "CH₃O₃S* + H₂ → MeSO₃H + H*. Another proposed path, which might be lower, came to nothing in DFT. In r²SCAN+rVV10 its products lie 0.65 eV above that top, which can matter more to its rate. In r²SCAN+rVV10 that rate is 10^-18.7 s⁻¹. The layer is crowded, in that its weakest molecule gains 0.7 eV less than a lone one in r²SCAN+rVV10. Any one molecule's loss can relieve that, so a fast loss may only thin the layer.", "r²SCAN+rVV10": 3.3, "rev-vdW-DF2": 3.15, "optB88-vdW": 3.34, "HSE06-D3(BJ)": 3.33, "ωB97M-V": 3.35}, {"member": "OctSH [1-octanethiol]", "note": "C₈H₁₇S* + H₂ → OctSH + H*. In r²SCAN+rVV10 its products lie 0.35 eV above that top, which can matter more to its rate. In r²SCAN+rVV10 that rate is 10^-11.1 s⁻¹. The layer is crowded, in that its weakest molecule gains 0.6 eV less than a lone one in r²SCAN+rVV10. Any one molecule's loss can relieve that, so a fast loss may only thin the layer.", "optB88-vdW": 2.55, "HSE06-D3(BJ)": 2.53, "ωB97M-V": 2.73}, {"member": "PhSH [benzenethiol]", "note": "C₆H₅S* + H₂ → PhSH + H*. A stretch of its way has no located saddle, and a higher one may lie there. In r²SCAN+rVV10 its products lie 0.53 eV above that top, which can matter more to its rate. In r²SCAN+rVV10 that rate is 10^-9.9 s⁻¹. One of the face's protons moved to, or well towards, another atom under the bound molecule. The binding includes that, and no barrier to it was searched for. The layer is crowded, in that its weakest molecule gains 0.5 eV less than a lone one in r²SCAN+rVV10. Any one molecule's loss can relieve that, so a fast loss may only thin the layer.", "r²SCAN+rVV10": 2.39, "rev-vdW-DF2": 2.44, "optB88-vdW": 2.52, "HSE06-D3(BJ)": 2.47, "ωB97M-V": 2.55}, {"member": "Si(nBu)(OH)₃ [butyltrihydroxysilane]", "note": "C₄H₁₁O₂Si* + H₂ → C₄H₁₂O₂Si + H*. In r²SCAN+rVV10 its products lie 0.81 eV above that top, which can matter more to its rate. In r²SCAN+rVV10 that rate is 10^-19.6 s⁻¹.", "r²SCAN+rVV10": 3.39, "rev-vdW-DF2": 3.28, "optB88-vdW": 3.54, "HSE06-D3(BJ)": 3.36, "ωB97M-V": 3.43}, {"member": "Si(nPr)Cl₃ [trichloro(propyl)silane]", "note": "C₃H₇Cl₂Si* + H₂ → C₃H₈Cl₂Si + H*. A stretch of its way has no located saddle, and a higher one may lie there. In r²SCAN+rVV10 that rate is 10^-17.0 s⁻¹. The layer is crowded, in that its weakest molecule gains 0.4 eV less than a lone one in r²SCAN+rVV10. Any one molecule's loss can relieve that, so a fast loss may only thin the layer.", "r²SCAN+rVV10": 3.12, "rev-vdW-DF2": 3.13, "optB88-vdW": 3.2, "HSE06-D3(BJ)": 3.09, "ωB97M-V": 3.19}, {"member": "SiMe₂(NMe₂)₂ [bis(dimethylamino)dimethylsilane]", "note": "C₄H₁₂NOSi* + H₂ → C₄H₁₃NOSi + H*. Its top has no imaginary vibration among the atoms that were moved, so it's very flat, or needs more of the face to move. Where a top has no imaginary vibration, its softest one is taken as the reaction's. In r²SCAN+rVV10 its products lie 0.57 eV above that top, which can matter more to its rate. In r²SCAN+rVV10 that rate is 10^-16.1 s⁻¹. The layer is crowded, in that its weakest molecule gains 0.3 eV less than a lone one in r²SCAN+rVV10. Any one molecule's loss can relieve that, so a fast loss may only thin the layer.", "r²SCAN+rVV10": 3.03, "rev-vdW-DF2": 3.02, "optB88-vdW": 3.08, "HSE06-D3(BJ)": 2.96, "ωB97M-V": 2.98}, {"member": "SiMe₂(nBu)(NMe₂) [butyl(dimethylamino)dimethylsilane]", "note": "C₆H₁₅OSi* + H₂ → C₆H₁₆OSi + H*. In r²SCAN+rVV10 its products lie 0.45 eV above that top, which can matter more to its rate. In r²SCAN+rVV10 that rate is 10^-15.4 s⁻¹. The layer is crowded, in that its weakest molecule gains 0.4 eV less than a lone one in r²SCAN+rVV10. Any one molecule's loss can relieve that, so a fast loss may only thin the layer.", "optB88-vdW": 3.02, "HSE06-D3(BJ)": 2.92, "ωB97M-V": 3.02}, {"member": "SiMe₂(nOct)(NMe₂) [(dimethylamino)dimethyl(octyl)silane]", "note": "C₁₀H₂₃OSi* + H₂ → C₁₀H₂₄OSi + H*. In r²SCAN+rVV10 its products lie 0.93 eV above that top, which can matter more to its rate. In r²SCAN+rVV10 that rate is 10^-14.4 s⁻¹. One of the face's protons moved to, or well towards, another atom under the bound molecule. The binding includes that, and no barrier to it was searched for. The layer is crowded, in that its weakest molecule gains 0.5 eV less than a lone one in r²SCAN+rVV10. Any one molecule's loss can relieve that, so a fast loss may only thin the layer.", "r²SCAN+rVV10": 2.85, "rev-vdW-DF2": 2.79, "optB88-vdW": 3.29, "HSE06-D3(BJ)": 2.81, "ωB97M-V": 3.05}, {"member": "SiMe₃(NEt₂) [(diethylamino)trimethylsilane]", "note": "C₃H₉OSi* + H₂ → C₃H₁₀OSi + H*. In r²SCAN+rVV10 its products lie 0.67 eV above that top, which can matter more to its rate. In r²SCAN+rVV10 that rate is 10^-14.2 s⁻¹.", "r²SCAN+rVV10": 2.83, "rev-vdW-DF2": 2.79, "optB88-vdW": 2.98, "HSE06-D3(BJ)": 2.8}, {"member": "SiMe₃(NHSiMe₃) [hexamethyldisilazane]", "note": "C₃H₉OSi* + H₂ → C₃H₁₀OSi + H*. In r²SCAN+rVV10 its products lie 0.67 eV above that top, which can matter more to its rate. In r²SCAN+rVV10 that rate is 10^-14.2 s⁻¹.", "r²SCAN+rVV10": 2.83, "rev-vdW-DF2": 2.79, "optB88-vdW": 2.97, "HSE06-D3(BJ)": 2.8}, {"member": "SiMe₃(NMe₂) [(dimethylamino)trimethylsilane]", "note": "C₃H₉OSi* + H₂ → C₃H₁₀OSi + H*. In r²SCAN+rVV10 that rate is 10^-16.1 s⁻¹.", "r²SCAN+rVV10": 3.03, "rev-vdW-DF2": 3.0, "optB88-vdW": 3.1, "HSE06-D3(BJ)": 2.99, "ωB97M-V": 3.17}, {"member": "SiMe₃Cl [chlorotrimethylsilane]", "note": "C₃H₉OSi* + H₂ → C₃H₁₀OSi + H*. In r²SCAN+rVV10 its products lie 0.64 eV above that top, which can matter more to its rate. In r²SCAN+rVV10 that rate is 10^-14.4 s⁻¹.", "r²SCAN+rVV10": 2.85, "rev-vdW-DF2": 2.83, "optB88-vdW": 3.01, "HSE06-D3(BJ)": 2.81, "ωB97M-V": 2.92}, {"member": "SiPh(OMe)₃ [trimethoxy(phenyl)silane]", "note": "C₈H₁₁O₂Si* + H₂ → C₈H₁₂O₂Si + H*. Its saddle is that of one stage of the reaction, and wasn't joined to the reactants and the product, so a higher one may lie on the way. In r²SCAN+rVV10 its products lie 0.44 eV above that top, which can matter more to its rate. Another reaction is quicker, but mostly turns back (C₈H₁₁O₃Si* + H₂ → C₈H₁₂O₃Si + H*). In r²SCAN+rVV10 that rate is 10^-17.1 s⁻¹.", "r²SCAN+rVV10": 3.13, "rev-vdW-DF2": 3.1, "optB88-vdW": 3.17, "HSE06-D3(BJ)": 3.08, "ωB97M-V": 3.25}, {"member": "aniline", "note": "C₆H₆N* + H₂ → aniline + H*. In r²SCAN+rVV10 that rate is 10^-13.8 s⁻¹. The layer is crowded, in that its weakest molecule gains 0.3 eV less than a lone one in r²SCAN+rVV10. Any one molecule's loss can relieve that, so a fast loss may only thin the layer.", "r²SCAN+rVV10": 2.79, "rev-vdW-DF2": 2.77, "optB88-vdW": 2.8, "HSE06-D3(BJ)": 2.81, "ωB97M-V": 2.94}, {"member": "benzotriazole", "note": "C₆H₄N₃* + H₂ → benzotriazole + H*. In r²SCAN+rVV10 its products lie 0.44 eV above that top, which can matter more to its rate. In r²SCAN+rVV10 that rate is 10^-12.1 s⁻¹. One of the face's protons moved to, or well towards, another atom under the bound molecule. The binding includes that, and no barrier to it was searched for. The layer is crowded, in that its weakest molecule gains 0.5 eV less than a lone one in r²SCAN+rVV10. Any one molecule's loss can relieve that, so a fast loss may only thin the layer.", "r²SCAN+rVV10": 2.61, "rev-vdW-DF2": 2.73, "optB88-vdW": 2.87, "HSE06-D3(BJ)": 2.6, "ωB97M-V": 2.66}, {"member": "iPrOH [isopropanol]", "note": "C₃H₇O* + H₂ → iPrOH + H*. In r²SCAN+rVV10 its products lie 0.89 eV above that top, which can matter more to its rate. In r²SCAN+rVV10 that rate is 10^-15.8 s⁻¹.", "r²SCAN+rVV10": 2.99, "rev-vdW-DF2": 2.86, "optB88-vdW": 3.11, "HSE06-D3(BJ)": 2.88, "ωB97M-V": 3.05}, {"member": "nPrCOOH [butanoic acid]", "note": "C₄H₇O₂* + H₂ → nPrCOOH + H*. A stretch of its way has no located saddle, and a higher one may lie there. In r²SCAN+rVV10 its products lie 0.29 eV above that top, which can matter more to its rate. In r²SCAN+rVV10 that rate is 10^-15.3 s⁻¹. The layer is crowded, in that its weakest molecule gains 0.6 eV less than a lone one in r²SCAN+rVV10. Any one molecule's loss can relieve that, so a fast loss may only thin the layer.", "r²SCAN+rVV10": 2.94, "rev-vdW-DF2": 2.96, "optB88-vdW": 3.07, "HSE06-D3(BJ)": 2.88, "ωB97M-V": 3.1}, {"member": "pyrrole", "note": "C₄H₄N* + H₂ → pyrrole + H*. A stretch of its way has no located saddle, and a higher one may lie there. In r²SCAN+rVV10 that rate is 10^-13.5 s⁻¹.", "r²SCAN+rVV10": 2.76, "rev-vdW-DF2": 2.85, "HSE06-D3(BJ)": 2.73, "ωB97M-V": 2.86}, {"member": "tBuCOOH [pivalic acid]", "note": "C₅H₉O₂* + H₂ → tBuCOOH + H*. A stretch of its way has no located saddle, and a higher one may lie there. In r²SCAN+rVV10 that rate is 10^-13.2 s⁻¹. The layer is crowded, in that its weakest molecule gains 0.8 eV less than a lone one in r²SCAN+rVV10. Any one molecule's loss can relieve that, so a fast loss may only thin the layer.", "rev-vdW-DF2": 2.6, "optB88-vdW": 2.96, "HSE06-D3(BJ)": 2.56, "ωB97M-V": 2.73}, {"member": "triazole [1,2,4-triazole]", "note": "C₂H₂N₃* + H₂ → triazole + H*. In r²SCAN+rVV10 its products lie 0.20 eV above that top, which can matter more to its rate. In r²SCAN+rVV10 that rate is 10^-23.0 s⁻¹.", "r²SCAN+rVV10": 3.74, "rev-vdW-DF2": 3.65, "optB88-vdW": 3.72, "HSE06-D3(BJ)": 3.75, "ωB97M-V": 3.89}]}]}